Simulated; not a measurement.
{"formula": "KH2Cl3", "space_group": "C2/c", "property": "refractive index and optical absorption", "method": {"name": "r²SCAN by independent particles, moved to HSE06's gap, without excitons, local fields, phonons or spin–orbit coupling", "program": "dft", "known_error": "In our tests on 54 crystals with direct gaps over 1.2 eV, it missed the refractive index measured below the gap by 3% on average, while Abbe numbers were about a quarter too high, and absorption near the edge was often only half the measured."}, "notes": ["The onsets rest on HSE06's gap, which is too narrow in such halides, and leave out excitons, which lower a real edge and so take back part of that error. In our tests on five, that gap lay from 1.5 eV under the measured edge of absorption to 0.3 above it.", "The remaining notes are on the crystal's structure and ground state.", "The gap of a halide in r²SCAN is typically 25 to 35% too narrow, by our tests."], "structure": {"cell": {"a": 10.781, "b": 7.786, "c": 6.987, "beta": 113.14}, "sites": [["K", "4e", 0, 0.2338, 0.25], ["H", "8f", 0.1202, 0.3234, 0.7225], ["Cl", "4e", 0, 0.8337, 0.25], ["Cl", "8f", 0.1957, 0.4404, 0.6678]], "relaxed_in": "r²SCAN", "starting_structure": "a calculated one from the Alexandria database"}, "values": {"refractive_index_at_long_wavelengths": 1.6, "electronic_permittivity": 2.56, "refractive_index_at_589_nm": 1.62, "refractive_index_at_589_nm_by_polarisation": {"at 36° from c": 1.52, "along b": 1.65, "at 13° from a": 1.68}, "birefringence_at_long_wavelengths": 0.145, "birefringence_at_589_nm": 0.155, "abbe_number": 47, "onset_of_direct_absorption_at_1_per_μm_eV": 6.9, "onset_above_band_gap_eV": 0.1, "onset_of_direct_absorption_at_10_per_μm_eV": 7.61, "direct_absorption_at_589_nm_per_μm": 0, "efficiency_of_an_ideal_solar_cell_0.5_μm_thick_by_direct_absorption_percent": 0.0}, "ground_state": {"method": "r²SCAN", "program": "dft", "energy_above_hull_meV_per_atom": 11, "magnetic_order": "none"}, "notes_on_the_results": {"notes": ["Every transition is moved up by 0.59 eV, which makes the least direct gap 6.81 eV, as in HSE06. That is also its band gap, to within 0.02 eV.", "The transition across r²SCAN's least direct gap, at Γ, is allowed: its Kane energy 2|p|²/m is 2.43 eV, as a mean over polarisations. That is summed over the 2 transitions within about 0.03 eV of the lowest.", "Some polarisation reaches 1 per μm at 6.83 eV, and at 7.24 eV all of them do, a spread of 0.41 eV. The first polarisation lies along a and the last nearly perpendicular to the ab plane, 88° apart.", "Up to 14 eV, the mean ε₂, smoothed by 0.1 eV, has peaks of 4.9 at 8.3 eV, 3.8 at 9.5 eV and 2.4 at 13.2 eV."]}, "run_times": {"this_property": ["HSE06 single point with band energies (12 atoms, 3×3×3 k-mesh, bands at 6 k-points): 8 s on 16 vCPUs (AMD EPYC).", "r²SCAN single point with independent-particle optics (12 atoms, 60 k-points, 87 bands, k·p interpolation between the k-points): 27 s on 4 vCPUs (AMD EPYC).", "r²SCAN single point with independent-particle optics (12 atoms, 60 k-points, 1 k-point for the optics, 33 empty bands): 8 s on 4 vCPUs (AMD EPYC).", "Together these used 4.5 vCPU-minutes."]}}